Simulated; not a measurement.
{"formula": "NbNi2TeSe2", "space_group": "P2_1/m", "property": "relaxed structure and formation energy", "method": {"name": "r²SCAN+rVV10", "program": "dft", "known_error": "On layered crystals in our tests, it missed measured formation enthalpies by 0.08 eV per atom and volumes by 1.9% on average. Its competing phases and elements may have used any of our builds. Put on one zero, their energies agreed within 0.13 meV per atom in nine of ten, but about one magnetic run in fifty ended in another state."}, "notes": ["A learned potential took the relaxation's first steps, and DFT finished it. No distortion of lower symmetry was looked for, except any that an order of spins or orbitals brings, so the crystal may be unstable against one.", "The values with spin–orbit coupling rest on a further run, with no atom moved. All the others leave it out.", "The hull is built from a list of measured and predicted phases of these elements, in the same method. Most of those were relaxed by a learned potential and then loosely by DFT, which in a few left the potential's cell as it was.", "In our tests the cohesive energies of 22 transition metals missed by 0.4 eV per atom on average, and a compound carries its elements' errors in proportion.", "The states at the Fermi level are averaged over about 0.1 eV.", "A label such as Ni1 counts that element's sites, in the structure's order."], "values": {"formation_energy_eV_per_atom": -0.549, "energy_above_hull_meV_per_atom": 46, "cohesive_energy_eV_per_atom": 4.63, "band_gap_eV": 0.0, "states_at_fermi_level_per_eV_per_atom": 0.58, "unenhanced_sommerfeld_coefficient_mJ_per_K2_per_mol_of_atoms": 1.37, "density_g_per_cm3": 6.82, "volume_Å3_per_atom": 20.13, "magnetic_order": "none", "formation_energy_with_spin_orbit_eV_per_atom": -0.546, "band_gap_with_spin_orbit_eV": 0.0, "states_at_fermi_level_with_spin_orbit_per_eV_per_atom": 0.58, "dimensions_of_bonding": 2, "is_polar": false, "nearest_neighbours_Å": {"Ni–Se": 2.34, "Nb–Se": 2.49, "Ni–Te": 2.54}, "neighbours": {"Ni1": "3 Se (2 at 2.37 and 1 at 2.56 Å), 2 Ni at 2.50 Å, 1 Te at 2.54 Å and 3 Nb (1 at 2.60 and 2 at 2.73 Å) [NiSe₃Te tetrahedron, angles 99 to 119°]", "Ni2": "3 Se (2 at 2.34 and 1 at 2.38 Å), 1 Te at 2.56 Å, 2 Ni at 2.60 Å and 2 Nb at 2.81 Å [NiSe₃Te tetrahedron, angles 96 to 118°]", "Nb": "3 Se (1 at 2.49 and 2 at 2.69 Å), 5 Ni (1 at 2.60, 2 at 2.73 and 2 at 2.81 Å) and 2 Te at 2.78 Å [1 more Se at 3.59 Å]", "Te": "2 Ni at 2.54 and 2.56 Å and 2 Nb at 2.78 Å", "Se1": "3 Ni (2 at 2.34 and 1 at 2.38 Å) and 1 Nb at 2.49 Å", "Se2": "3 Ni (2 at 2.37 and 1 at 2.56 Å) and 2 Nb at 2.69 Å"}, "shortest_distances_of_other_pairs_Å": {"Nb–Nb": 3.59}, "lowest_mixture_of_other_formulas": [{"formula": "NiNb4Se8", "space_group": "P6_3/mmc", "share_of_atoms": 0.542, "formation_energy_eV_per_atom": -0.969, "structure_is_from": "the Materials Project"}, {"formula": "Ni3Te2", "space_group": "R32", "share_of_atoms": 0.417, "formation_energy_eV_per_atom": -0.168, "structure_is_by_analogy": true}, {"formula": "Ni", "share_of_atoms": 0.042}], "energy_above_that_mixture_meV_per_atom": 46}, "structure": {"cell": {"a": 7.006, "b": 3.592, "c": 9.962, "beta": 105.53}, "sites": [["Ni", "2e", 0.0584, 0.25, 0.4333], ["Ni", "2e", 0.5938, 0.25, 0.0873], ["Nb", "2e", 0.2219, 0.25, 0.701], ["Te", "2e", 0.9735, 0.25, 0.1685], ["Se", "2e", 0.5731, 0.25, 0.8445], ["Se", "2e", 0.7208, 0.25, 0.4861]], "relaxed_in": "r²SCAN+rVV10", "before_relaxation": {"source": "a calculated one from the Open Quantum Materials Database", "space_group": "P2_1/m", "cell": {"a": 7.145, "b": 3.607, "c": 10.142, "beta": 106.57}, "sites": [["Ni", "2e", 0.0565, 0.25, 0.434], ["Ni", "2e", 0.5878, 0.25, 0.0872], ["Nb", "2e", 0.2272, 0.25, 0.7014], ["Te", "2e", 0.9653, 0.25, 0.1705], ["Se", "2e", 0.5777, 0.25, 0.846], ["Se", "2e", 0.7218, 0.25, 0.4846]]}}, "notes_on_the_results": {"notes": ["Through its 1 Te and 3 Se, Ni1 shares edges with 2 Ni and 3 Nb, and corners with 3 Ni (Ni–Se/Te–Ni 99 to 105°) and 2 Nb. Through its 1 Te and 3 Se, Ni2 shares edges with 2 Ni and 2 Nb, and corners with 3 Ni (Ni–Se/Te–Ni 100 to 105°) and 1 Nb. Through its 2 Te and 3 Se, Nb shares edges with 5 Ni and 2 Nb, and corners with 3 Ni.", "The strongest bonds, judged by their lengths, form layers, and the shortest contact between those is Se–Se at 3.65 Å.", "The formation energy is relative to ferromagnetic fcc Ni, bcc Nb, trigonal Te and trigonal Se.", "Another structure of this formula, one from OQMD in space group P2_1/m too but with its atoms arranged differently, lies 21 meV per atom below the crystal. That structure has a formation energy of −0.570 eV per atom and 21.1 Å³ per atom, and is listed with 12 atoms in its primitive cell. On its own mesh of k-points, that structure's gap is zero in r²SCAN+rVV10.", "The Ni₃Te₂ in the mixture lies 9 meV per atom below a measured form, which is in space group P2_1/m (COD 1533591).", "No lower state came from starting with parallel or opposed spins."]}, "run_times": {"relaxation_and_ground_state": ["The learned potential PET-OMat, first guess at the structure, which DFT may not use (12 atoms): 14 s on 4 vCPUs (AMD EPYC).", "r²SCAN+rVV10 single point (12 atoms, 48 k-points, spin-polarised): 36 s on 4 vCPUs (Intel Xeon).", "r²SCAN+rVV10 single point, 16 runs (light settings): from 6 s (12 atoms, 150 k-points) to 4.3 min (24 atoms, 72 k-points, spin-polarised) on 16 vCPUs, summing to 9.7 min.", "r²SCAN+rVV10 relaxation, 2 runs (12 atoms): 18 s (392 k-points, 3 steps) and 26 s (168 k-points, 8 steps) on 16 vCPUs (Intel Xeon).", "r²SCAN+rVV10 single point with band energies (12 atoms, 180 k-points, bands at 270 k-points): 29 s on 16 vCPUs (Intel Xeon).", "r²SCAN+rVV10 single point with density of states (12 atoms, 80 k-points, 640-point k-mesh for the density of states): 20 s on 16 vCPUs (Intel Xeon).", "r²SCAN+rVV10+SOC single point with density of states (12 atoms, 80 k-points, 640-point k-mesh for the density of states): 26 s on 16 vCPUs (AMD EPYC).", "Together these used 3.2 vCPU-hours."]}}